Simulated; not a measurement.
{"material": "amorphous Si₇₁Mg₂₉ oxynitride with 66% N", "nominal_atomic_percent": {"Mg": 12.69, "N": 37.12, "O": 19.13, "Si": 31.06}, "how_its_cells_were_made": "The learned potential PET-MAD-S 1.6 cooled 6 melts of about 100 atoms (starting temperature 3800 to 4000 K) at 84 to 87 K/ps, with its pressure corrected to DFT's, to 45% of their starting temperature, and then to 300 K in a few ps. VASP, in r²SCAN+rVV10 without spin, then relaxed each glass's atoms and volume at 0 K. Springs kept the hot anions from pairing. So fast a quench leaves more disorder than a real glass has, and the composition may really crystallise or unmix.", "cell": "Number 4 of 6. One cell's values scatter about the glass's.", "atoms_in_the_cell": {"Mg": 13, "N": 38, "O": 20, "Si": 32}, "structure": {"method": "A learned potential's quench, last relaxed in r²SCAN+rVV10 by our DFT code.", "cubic_cell_side_angstrom": 10.492, "positions_angstrom": {"Mg": [[2.88, 5.55, 9.7], [0.72, 5.8, 1.39], [7.92, 2.28, 8.21], [3.14, 0.72, 0.95], [8.18, 1.03, 4.59], [2.42, 8.5, 6.05], [4.6, 1.85, 8.33], [8.12, 4.76, 1.73], [2.14, 5.71, 6.43], [6.36, 10.4, 2.58], [4.76, 6.67, 7.59], [4.53, 8.2, 0.45], [5.65, 4.02, 10.11]], "N": [[0.5, 9.11, 2.1], [1.35, 4.38, 8.99], [9.53, 5.78, 7.96], [9.1, 2.92, 4.18], [3.21, 4.59, 5.0], [9.79, 3.31, 1.39], [5.21, 2.74, 6.51], [4.5, 0.13, 9.56], [5.89, 0.22, 4.8], [3.1, 10.07, 7.11], [1.46, 7.23, 7.55], [5.83, 5.4, 5.82], [2.7, 2.37, 7.53], [0.6, 0.81, 7.83], [6.68, 4.58, 8.41], [8.46, 5.64, 5.19], [7.25, 7.04, 7.49], [2.91, 9.15, 1.42], [5.61, 9.09, 7.35], [1.49, 7.04, 10.47], [3.46, 2.01, 4.96], [5.08, 1.35, 1.48], [8.69, 8.6, 0.87], [1.33, 3.11, 3.49], [3.64, 7.94, 8.92], [10.24, 3.5, 6.65], [4.05, 3.81, 2.44], [6.37, 7.77, 4.78], [6.35, 7.93, 9.96], [9.63, 0.72, 10.28], [8.8, 1.02, 6.65], [1.4, 1.86, 10.2], [2.35, 5.63, 2.5], [1.22, 9.38, 9.68], [7.14, 6.58, 2.06], [1.06, 1.11, 5.49], [9.99, 5.3, 2.96], [8.12, 9.59, 8.67]], "O": [[6.3, 2.05, 9.4], [7.08, 0.12, 0.51], [8.42, 10.24, 3.05], [2.19, 0.67, 2.91], [3.75, 3.33, 9.75], [9.28, 7.84, 3.67], [9.46, 3.18, 9.21], [3.7, 4.81, 7.43], [9.89, 8.61, 6.94], [7.64, 3.38, 6.38], [5.52, 8.68, 2.3], [4.42, 5.91, 0.53], [0.32, 6.53, 5.47], [3.73, 7.04, 5.85], [8.13, 6.01, 10.2], [6.49, 3.69, 1.38], [7.81, 9.35, 5.97], [4.8, 6.27, 3.34], [2.26, 8.87, 4.27], [5.99, 2.53, 3.79]], "Si": [[3.55, 3.38, 6.33], [2.07, 0.85, 6.91], [2.61, 4.19, 3.38], [7.12, 6.56, 5.77], [10.36, 4.27, 8.23], [6.22, 9.31, 5.69], [0.64, 0.43, 9.44], [5.42, 2.83, 2.26], [1.98, 1.68, 4.19], [5.14, 1.72, 4.98], [6.12, 7.41, 3.08], [8.83, 9.86, 7.12], [10.15, 2.37, 0.11], [9.32, 8.99, 2.48], [10.34, 1.72, 6.56], [4.16, 9.49, 8.28], [9.69, 6.37, 4.2], [2.04, 9.48, 2.86], [8.45, 9.98, 10.33], [5.74, 0.89, 10.46], [7.89, 5.81, 8.56], [8.91, 3.94, 5.51], [7.5, 7.34, 0.58], [10.37, 7.06, 7.05], [2.27, 2.98, 9.13], [1.9, 7.91, 9.01], [6.23, 4.08, 6.83], [10.19, 3.56, 3.03], [1.42, 8.6, 0.73], [6.83, 8.45, 8.44], [3.93, 5.46, 1.99], [4.4, 5.86, 4.97]]}}, "density": {"method": "The volume that VASP's r²SCAN+rVV10 gave after the learned potential's quench.", "known_error": "It was 4% from the measured density (root mean square) in 45 oxide glasses and dense films.", "g_per_cm3": 2.97}, "thermal_conductivity": {"method": "Calculated by the harmonic theory of Allen and Feldman, in r²SCAN+rVV10 without spin, by our plane-wave PAW DFT code. That relaxed the cell's atoms again at its volume, to 0.003 eV/Å, and found its force constants by perturbation theory, at 500 eV and Γ. They were interpolated to 4×4×4 wavevectors, with the long-ranged forces of the Born charges. A mode's diffusivity sums its couplings to the others by the heat flux, and we gave that sum's delta function a Gaussian's standard deviation of 1.5 meV, which is four spacings of the lower half of the modes. The modes have Bose–Einstein statistics, and the structure is frozen at every temperature. Anharmonicity, the long free paths of sound waves, any electrons' heat and a film's interfaces are left out.", "known_error": "It usually reads low, and it failed its check on films. For about 55 bulk oxide glasses at room temperature, it gave a median 0.8 of the measured value, and 0.65 to 1.1 for eight in ten. About a quarter of those were measured as diffusivities, which we multiplied by our own heat capacities. For 19 oxide and nitride films the median was 0.8 too, but that range was 0.5 to 1.6, and it predicted the changes between one laboratory's films no better than assuming none. In–Zn and In–Ga–Zn oxides read 0.45 to 0.75, and no oxide of Hf or Zr could be checked. Other temperatures are nearly unchecked, and the cold values can be much lower still, as Si₃N₄'s was at 100 K.", "at_300_k_w_per_m_k": 1.31, "along_x_y_and_z_at_300_k_w_per_m_k": [1.21, 1.29, 1.43], "by_temperature_w_per_m_k": {"100 K": 0.509, "150 K": 0.807, "200 K": 1.03, "250 K": 1.19, "300 K": 1.31, "400 K": 1.47, "500 K": 1.57, "600 K": 1.63}}, "dielectric_response": {"method": "Perturbation theory in r²SCAN+rVV10 by our DFT code, on a shifted 2×2×2 mesh, with the ions' part from the harmonic modes at Γ. One soft mode can dominate that part in a cell.", "known_error": "These weren't themselves checked against measurements. In 356 oxide cells both constants were a median 2% above those of a method in VASP, whose static constant erred by about 25% against measured oxides. That one was 1.6 to 1.8 times too high for five of nine films with much La or Zr, and only 0.4 to 0.6 of the four highest measured constants, those of Nb₂O₅, SrTa₂O₆, LaLuO₃ and a bismuth borate.", "electronic_dielectric_constant": 3.55, "static_dielectric_constant": 11.6, "mean_born_charges_e": {"Mg": 2.15, "N": -2.34, "O": -2.01, "Si": 3.16}}, "run_times": ["r²SCAN+rVV10 relaxation, perturbation theory with a field and Allen–Feldman sums in our DFT code (103 atoms): 416 s on 16 vCPUs (AMD EPYC)."]}